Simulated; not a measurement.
{"material": "amorphous In₇₉Sn₁₅Zn₆ oxide", "family": "amorphous oxide semiconductors", "design": {"base": "In", "second": "Sn", "second_percent": 15, "third": "Zn", "third_percent": 6, "fourth": null, "fourth_percent": 0}, "nominal_atomic_percent": {"In": 31.04, "O": 60.71, "Sn": 5.89, "Zn": 2.36}, "method": "One cell of this glass, which learned potentials quenched from the melt and DFT then relaxed. One cell's values scatter about the glass's. Springs kept the hot anions from pairing. So fast a quench leaves more disorder than a real glass has, and the composition may really crystallise or unmix. VASP then calculated the cells in r²SCAN+rVV10 at one k-point, without spin. A cell counts as relaxed if no force is over 0.15 eV/Å. A learned potential proposes how the ions follow a strain or a field, and directions in which it slides are pinned. That can leave one cell's modulus a fifth too high. The moduli are Voigt's averages, an upper bound. Neighbours are counted within 1.32 times the cation's usual distance to its three nearest anions, and their means are over the cations. The mean bond length averages each kind of bond's median. The formation energy is from the elements' crystals and molecules, whose runs had their own cutoff and k-meshes, with no correction. The electrons' responses are plain r²SCAN's. The spectrum is of independent electrons on a finer mesh, with the empty bands raised by HSE06's shift. Tauc's line is fitted where α is 30,000 to 200,000 per cm, and no gap is given where it ends well below the cells' lowest transitions. The index is at 633 nm, from ε∞ in a finite field, with that spectrum's dispersion.", "check_against_measurements": {"summary": "Against measurements on dense films and bulk glasses of oxides and oxynitrides, this method's mean error, and its root-mean-square error in a change, were: density 1% low and 5% (45 cases); Young's modulus 18% low and 21% (29 cases); index 1% high and 3% (34 cases); dielectric constant κ 3% low and 37% (76 cases); Tauc gap 13% low and 23% (31 cases, and 1 with no value). Over amorphous materials of all sorts, they were 1% high and 2% for 50 bond lengths, and 1% high and 13% for 53 coordination numbers. No formation energy or thermal conductivity was compared.", "properties": {"density": {"bar": "met", "least_change_taken_as_resolved": "12%"}, "Young's modulus": {"bar": "missed, with an error in a change of 21% (23% among films), against a bar of 11% and 64% for predicting no change", "least_change_taken_as_resolved": "26%"}, "refractive index": {"bar": "missed, with an error in a change of 4.1% among films, against a bar of 3.5% and 19% for predicting no change", "least_change_taken_as_resolved": "7%"}, "dielectric constant κ": {"bar": "missed, with an error in a change of 37% (45% among films), against a bar of 15% and 90% for predicting no change", "least_change_taken_as_resolved": "57%"}, "mean bond length": {"bar": "missed, with an error in a change of 2.7% among films, against a bar of 2% and 22% for predicting no change", "least_change_taken_as_resolved": "4%"}, "mean coordination number": {"bar": "missed, with an error in a change of 13% (15% among films), against a bar of 10% and 69% for predicting no change", "least_change_taken_as_resolved": "17%"}}}, "atoms_in_the_cell": {"In": 30, "O": 60, "Sn": 6, "Zn": 3}, "density_g_per_cm3": 6.749, "youngs_modulus_gpa": 106.448, "mean_coordination": 5.513, "mean_bond_length_angstrom": 2.131, "formation_energy_ev_per_atom": -1.76, "bulk_modulus_gpa": 98.992, "shear_modulus_gpa": 40.297, "failures": [], "structure_from_the_learned_potential": {"cubic_cell_side_angstrom": 10.956, "positions_angstrom": {"In": [[0.978, 1.568, 8.728], [7.955, 5.345, 4.494], [9.247, 10.855, 8.155], [5.365, 7.126, 5.727], [0.888, 0.723, 1.033], [3.794, 0.391, 9.128], [6.415, 10.929, 6.385], [5.832, 1.851, 3.865], [6.578, 5.854, 10.276], [0.018, 7.342, 6.115], [10.893, 8.514, 2.303], [5.414, 8.757, 8.805], [6.222, 8.113, 2.326], [4.589, 4.749, 2.871], [8.359, 6.263, 7.758], [3.944, 1.827, 1.032], [7.012, 3.485, 6.977], [8.618, 8.393, 10.42], [0.174, 6.193, 9.857], [4.014, 3.448, 8.868], [6.75, 0.705, 10.466], [9.139, 2.307, 4.633], [2.923, 9.409, 6.706], [3.364, 8.492, 0.93], [7.66, 2.987, 1.816], [3.443, 3.954, 5.917], [0.156, 4.136, 6.845], [2.605, 6.826, 3.749], [9.157, 3.652, 10.045], [1.834, 1.981, 3.955]], "O": [[8.857, 10.339, 5.977], [6.831, 7.082, 4.068], [5.009, 3.144, 7.031], [2.054, 5.323, 10.323], [8.333, 2.012, 0.033], [7.248, 7.272, 0.758], [2.154, 10.866, 5.031], [9.068, 3.864, 6.071], [2.806, 0.669, 2.441], [10.808, 0.271, 9.943], [4.077, 5.649, 4.806], [10.49, 10.501, 1.972], [2.094, 10.344, 8.466], [2.665, 4.876, 7.699], [2.062, 9.962, 0.17], [7.697, 4.62, 0.598], [0.863, 9.081, 6.607], [2.849, 1.959, 8.06], [1.533, 7.58, 8.945], [9.047, 6.305, 9.932], [4.69, 10.327, 7.482], [5.862, 1.688, 1.72], [6.473, 3.981, 3.436], [10.614, 4.603, 0.372], [0.882, 2.625, 2.171], [1.634, 5.432, 2.41], [3.681, 8.459, 4.911], [9.849, 8.956, 8.729], [2.053, 8.586, 2.69], [7.157, 1.854, 5.629], [4.196, 7.65, 10.223], [4.937, 1.957, 10.064], [9.767, 6.783, 2.661], [1.494, 3.258, 5.591], [7.307, 0.492, 8.334], [10.738, 3.276, 8.711], [10.776, 8.093, 0.159], [8.934, 7.018, 5.797], [3.87, 2.912, 4.044], [5.081, 0.103, 4.645], [7.055, 7.542, 8.909], [7.675, 4.397, 8.722], [7.951, 10.146, 0.289], [9.254, 4.126, 3.354], [6.783, 5.544, 6.338], [6.632, 8.822, 6.152], [10.811, 1.191, 4.317], [10.534, 5.959, 7.688], [4.709, 9.542, 2.141], [7.699, 9.425, 3.119], [10.757, 0.854, 7.1], [5.163, 10.237, 10.254], [4.37, 6.798, 2.262], [3.674, 3.866, 1.235], [2.049, 2.115, 10.793], [0.972, 6.034, 4.917], [10.357, 8.883, 4.398], [4.117, 7.586, 7.481], [8.056, 1.419, 3.103], [4.863, 5.226, 9.384]], "Sn": [[3.539, 10.122, 3.671], [0.76, 9.346, 9.669], [3.211, 6.396, 8.96], [0.028, 10.557, 5.475], [8.24, 8.698, 4.865], [1.625, 4.057, 0.92]], "Zn": [[8.581, 10.803, 2.031], [8.986, 5.931, 1.192], [10.895, 5.257, 3.329]]}}, "structure_relaxed_by_dft": {"cubic_cell_side_angstrom": 10.934, "positions_angstrom": {"In": [[0.977, 1.577, 8.713], [7.948, 5.339, 4.478], [9.227, 10.848, 8.153], [5.355, 7.105, 5.712], [0.888, 0.72, 1.03], [3.777, 0.383, 9.119], [6.394, 10.91, 6.376], [5.812, 1.849, 3.859], [6.555, 5.843, 10.264], [0.024, 7.326, 6.117], [10.868, 8.485, 2.302], [5.411, 8.739, 8.785], [6.211, 8.102, 2.322], [4.589, 4.746, 2.859], [8.334, 6.253, 7.735], [3.937, 1.819, 1.03], [7.002, 3.471, 6.968], [8.601, 8.37, 10.397], [0.173, 6.175, 9.826], [4.006, 3.433, 8.847], [6.727, 0.711, 10.454], [9.12, 2.281, 4.64], [2.92, 9.383, 6.693], [3.372, 8.486, 0.923], [7.665, 2.985, 1.824], [3.431, 3.943, 5.9], [0.157, 4.13, 6.826], [2.599, 6.816, 3.744], [9.13, 3.649, 10.028], [1.831, 1.974, 3.942]], "O": [[8.844, 10.327, 5.971], [6.81, 7.061, 4.052], [5.001, 3.141, 7.011], [2.053, 5.333, 10.314], [8.323, 2.002, 0.04], [7.232, 7.265, 0.756], [2.148, 10.838, 5.025], [9.052, 3.856, 6.063], [2.789, 0.661, 2.429], [10.777, 0.269, 9.919], [4.066, 5.633, 4.793], [10.471, 10.469, 1.958], [2.084, 10.324, 8.444], [2.651, 4.869, 7.679], [2.065, 9.949, 0.16], [7.66, 4.609, 0.609], [0.861, 9.067, 6.608], [2.847, 1.948, 8.025], [1.531, 7.566, 8.906], [9.025, 6.285, 9.923], [4.68, 10.308, 7.475], [5.859, 1.679, 1.714], [6.464, 3.979, 3.432], [10.59, 4.592, 0.373], [0.876, 2.627, 2.162], [1.627, 5.439, 2.405], [3.68, 8.433, 4.898], [9.823, 8.931, 8.697], [2.052, 8.581, 2.686], [7.132, 1.845, 5.618], [4.195, 7.635, 10.196], [4.932, 1.951, 10.046], [9.733, 6.762, 2.683], [1.483, 3.252, 5.564], [7.284, 0.524, 8.321], [10.708, 3.278, 8.694], [10.766, 8.07, 0.158], [8.921, 7.004, 5.782], [3.861, 2.902, 4.029], [5.062, 0.097, 4.639], [7.048, 7.529, 8.887], [7.651, 4.391, 8.71], [7.944, 10.129, 0.265], [9.236, 4.099, 3.344], [6.767, 5.527, 6.322], [6.625, 8.802, 6.145], [10.793, 1.18, 4.29], [10.504, 5.945, 7.678], [4.708, 9.54, 2.134], [7.689, 9.409, 3.111], [10.731, 0.877, 7.078], [5.149, 10.208, 10.248], [4.362, 6.791, 2.246], [3.659, 3.853, 1.243], [2.043, 2.119, 10.755], [0.976, 6.014, 4.919], [10.347, 8.869, 4.391], [4.11, 7.562, 7.461], [8.039, 1.406, 3.103], [4.844, 5.204, 9.389]], "Sn": [[3.526, 10.095, 3.661], [0.758, 9.323, 9.641], [3.207, 6.382, 8.939], [0.034, 10.54, 5.469], [8.233, 8.685, 4.853], [1.62, 4.061, 0.918]], "Zn": [[8.569, 10.788, 2.017], [8.974, 5.914, 1.192], [10.873, 5.222, 3.335]]}}, "run_times": ["melt and quench on the learned potential PET-MAD-S 1.6 (with VASP's single points, to correct its pressure), 6 runs (99 to 102 atoms): 2,538 to 5,946 s each on 16 vCPUs (AMD EPYC, Intel Xeon).", "r²SCAN+rVV10 relaxation in VASP, 6 runs (99 to 102 atoms): 715 to 3,729 s each on 16 vCPUs (AMD EPYC, Intel Xeon).", "r²SCAN response to a field in VASP, 4 runs (99 to 102 atoms): 1,841 to 3,834 s each on 16 vCPUs (AMD EPYC, Intel Xeon).", "r²SCAN+rVV10 force constants in VASP, 4 runs (99 to 102 atoms): 1,048 to 2,434 s each on 16 vCPUs (AMD EPYC, Intel Xeon).", "r²SCAN+rVV10 elastic constants in VASP, 6 runs (99 to 102 atoms): 1,157 to 3,716 s each on 16 vCPUs (AMD EPYC, Intel Xeon).", "HSE06 levels in VASP, 4 runs (99 to 102 atoms): 138 to 484 s each on 16 vCPUs (AMD EPYC).", "r²SCAN optical spectrum in VASP, 4 runs (99 to 102 atoms): 1,473 to 2,364 s each on 16 vCPUs (AMD EPYC, Intel Xeon)."]}